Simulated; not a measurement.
{"formula": "C13H17BrO3", "space_group": "P2_1", "property": "spin–orbit splittings at the band edges", "method": {"name": "r²SCAN with spin–orbit coupling", "program": "dft", "known_error": "In our tests on 11 semiconductors with no atom heavier than tellurium, r²SCAN's split-off energies were typically 5% under the measured ones (in Carrier and Wei, arXiv:cond-mat/0403409), while its gaps are usually too narrow, and its spin splittings have had only one test against measurement (Sakano et al., arXiv:1205.3005)."}, "notes": ["The bands, and so the gap, were made self-consistent with spin–orbit coupling, with no atom moved.", "Coordinates of k are in the reciprocal axes of the conventional cell.", "The remaining notes are on the crystal's structure and ground state.", "In a crystal of molecules, the gap in r²SCAN+rVV10 was typically 35 to 45% narrower than by G₀W₀ in our tests."], "caution": "The crystal's structure or ground state is in some doubt; see the notes after the results.", "values": {"r²SCAN_gap_without_the_coupling_eV": 3.28, "r²SCAN_gap_with_the_coupling_eV": 3.28, "valence_top_at": "zone-boundary point k = (0, 0, 0.5)", "conduction_bottom_at": "near k = (0.46, 0, −0.04)", "valence_spin_splitting_meV": 0, "valence_spin_splitting_coefficient_α_eV_Å": "under 0.05", "conduction_spin_splitting_meV": 1, "conduction_spin_splitting_coefficient_α_eV_Å": "under 0.05"}, "structure": {"cell": {"a": 6.365, "b": 7.522, "c": 14.049, "beta": 111.09}, "sites": [["C", "2a", 0.0432, 0, -0.0307], ["C", "2a", 0.1321, 0.0289, 0.8939], ["C", "2a", 0.1686, 0.0503, 0.069], ["C", "2a", 0.204, 0.3094, 0.5782], ["C", "2a", 0.3727, 0.4195, 0.3341], ["C", "2a", 0.3169, 0.4715, 0.6383], ["C", "2a", 0.3442, 0.1071, 0.9164], ["C", "2a", 0.3781, 0.1302, 0.0941], ["C", "2a", 0.3807, 0.175, 0.5721], ["C", "2a", 0.386, 0.0646, 0.7467], ["C", "2a", 0.4824, 0.5943, 0.3215], ["C", "2a", 0.4631, 0.1588, 0.0171], ["C", "2a", 0.447, 0.1359, 0.8402], ["H", "2a", -0.0115, 0.2621, 0.439], ["H", "2a", 0.0344, 0.9907, 0.8162], ["H", "2a", 0.0187, 0.5433, 0.6401], ["H", "2a", 0.1213, 0.4398, 1.0487], ["H", "2a", 0.0998, 0.2449, 0.6164], ["H", "2a", 0.2694, 0.3663, 0.2598], ["H", "2a", 0.2685, 0.4365, 0.3805], ["H", "2a", 0.2446, 0.9723, 0.7198], ["H", "2a", 0.1637, 0.9798, 0.5159], ["H", "2a", 0.3487, 0.6901, 0.2832], ["H", "2a", 0.5008, 0.3203, 0.3714], ["H", "2a", 0.3735, 0.7215, 0.9641], ["H", "2a", 0.4299, 0.4303, 0.714], ["H", "2a", 0.4048, 0.7214, 0.1348], ["H", "2a", 0.4167, 0.5368, 0.5993], ["H", "2a", 0.474, 0.1708, 0.1716], ["H", "2a", 0.4989, 0.2449, 0.5446], ["O", "2a", 0.0613, 0.3668, 0.4792], ["O", "2a", 0.1612, 0.6004, 0.6495], ["O", "2a", 0.2777, 1.0444, 0.497], ["Br", "2a", 0.0431, 0.0135, 0.1717]], "relaxed_in": "r²SCAN+rVV10", "starting_structure": "a measured one from the Crystallography Open Database"}, "ground_state": {"method": "r²SCAN+rVV10", "program": "dft", "energy_above_hull_meV_per_atom": 189, "magnetic_order": "none"}, "notes_on_the_results": {"notes": ["Without the coupling, neither edge is a threefold level that lies clear of the other bands, so no split-off energy is given.", "Spins at the valence edge: the band's two branches lie within 1 meV of each other. Near the zone-boundary point k = (0, 0, 0.5) they have no splitting that is linear in k, or one with a coefficient under 0.05 eV Å. The fit gives about 0.014, which is too small to be resolved here.", "Spins at the conduction edge: the band's two branches lie 1.0 meV apart. The edge lies 0.055 Å⁻¹ from the zone-boundary point k = (0.5, 0, 0), where time reversal makes them meet, and under 1 meV lower than the band there. Near that point they have no splitting that is linear in k, or one with a coefficient under 0.05 eV Å. The fit gives about 0.012, which is too small to be resolved here.", "The remaining notes are on the crystal's structure and ground state.", "The crystal's relaxation moved far from the starting structure.", "Its cell's a ends 10% longer than in the measured structure from which it began, which is beyond the usual error."]}, "run_times": {"this_property": ["r²SCAN single point, 2 runs (68 atoms): 10 s (18 k-points) and 26 s (72 k-points) on 16 vCPUs (AMD EPYC).", "r²SCAN single point with band energies, 3 runs (68 atoms, 18 k-points): from 14 s (bands at 10 k-points) to 37 s (bands at 56 k-points) on 16 vCPUs, summing to 74 s.", "r²SCAN+SOC single point with band energies (68 atoms, 18 k-points, with a search for the band edges over many further k-points): 2.3 min on 16 vCPUs (AMD EPYC).", "Together these used 66 vCPU-minutes."]}}